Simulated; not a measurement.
{"formula": "Ca2FeAlPO3", "space_group": "P4/nmm", "property": "vacancy", "of": {"defect": "Ca vacancy", "charge": 0}, "method": {"name": "r²SCAN supercell, relaxed in a fixed cell", "program": "dft", "known_error": "In 25 pure metals the vacancy's energy was 0.3 eV from the measured one on average and up to 1.1 eV off; no alloy or metallic compound was checked, and of magnetic compounds only two oxides, whose O vacancies were 0.3 and 0.9 eV too high."}, "notes": ["An element's sites are numbered in the order in which the structure lists them.", "The remaining notes are on the crystal's structure and ground state.", "In square sheets of Fe in tetrahedra, r²SCAN gives moments that are too large, and often a gap. Real crystals with such sheets are mostly metals, with smaller moments or, as in FeSe and LiFeAs, no magnetic order.", "r²SCAN can give a metal moments that are too large, or that the real one lacks, and can choose the wrong order."], "caution": "The crystal's structure or ground state is in some doubt; see the notes after the results.", "values": {"formation_energy_with_its_atom_put_in_its_element_eV": null, "element_as": null, "change_of_net_moment_muB": null}, "structure": {"origin_choice": 2, "cell": {"a": 3.694, "c": 15.001}, "sites": [["Ca", "2c", 0.25, 0.25, 0.1929], ["Ca", "2c", 0.25, 0.25, 0.4169], ["Fe", "2a", 0.75, 0.25, 0], ["Al", "2c", 0.25, 0.25, 0.6869], ["P", "2c", 0.25, 0.25, 0.9121], ["O", "2c", 0.25, 0.25, 0.5673], ["O", "4f", 0.75, 0.25, 0.2918]], "relaxed_in": "r²SCAN", "starting_structure": "a calculated one from the Materials Cloud three-dimensional crystals database, as copied in the data set Massive Atomic Diversity"}, "ground_state": {"method": "r²SCAN", "program": "dft", "energy_above_hull_meV_per_atom": 0, "magnetic_order": "antiferromagnetic"}, "notes_on_the_results": {"notes": ["Its energy isn't settled. It seems to shift the Fermi level of so small a supercell, which can make its energy far too high. In a supercell of 128 atoms that repeats every 10.5 Å, the calculation gave 5.03 eV for the vacancy on Ca2, against fcc Ca (space group Fm-3m). A lone vacancy's energy in this crystal may be very different, so nothing here counts as a value. A learned potential (PET-OMat) gave DFT its first guess.", "The remaining notes are on the crystal's structure and ground state.", "In its magnetic order, a distortion strains the crystal by up to 0.3%, which is averaged out in the structure that is given."]}, "run_times": {"this_property": ["The learned potential PET-OMat, relaxations of a supercell with a vacancy (127 atoms, 2 defect positions): 3.4 min on 16 vCPUs (AMD EPYC).", "r²SCAN relaxation in a fixed cell, 2 runs (8 k-points, spin-polarised, 5 steps): 2.9 min (127 atoms) and 3.8 min (128 atoms) on 16 vCPUs (AMD EPYC).", "r²SCAN single point, 5 runs (spin-polarised): from 14 s (32 atoms, 32 k-points) to 6.6 min (127 atoms, 30 k-points) on 16 vCPUs (AMD EPYC), summing to 12 min.", "Together these used 5.8 vCPU-hours.", "Its runs, timed or not, include those on the perfect crystal, but not any shared ones behind its element's energy."]}}